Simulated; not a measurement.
{"formula": "Al2SbAs", "space_group": "I-42d", "property": "doping limits", "method": {"name": "r²SCAN+rVV10 supercells of the charged native defects, at one k-point, corrected for their size, and set against HSE06's band edges", "program": "VASP 6.6.1, with our DFT code for the band edges and the permittivity, and pydefect 0.10.1 for the correction", "known_error": "Where two crystals' limits differed by 0.75 eV or more, the one with the lower value had reached the higher measured carrier density in 26 of 26 p-type pairs, mostly against three oxides, and 36 of 47 n-type ones, and in wide gaps the limits can be too hopeful by 0.7 eV or more."}, "notes": ["The limits are from vacancies of Al, Sb and As; interstitial Al, Sb and As; the antisites As on Al, Sb on Al, Al on As and Al on Sb. Net charges are in brackets, with any spin. With its electrons paired, each is taken at its usual charges, or, if it has none, at growing charges of both signs, up to one that is too great for it, and beyond 4 only as far as its ions' full charges lead. Unpaired electrons are tried where one of those states has a level for them. A listed state needn't be the defect's stable one anywhere in the gap, and at a high charge may include carriers that the host traps beside it. The supercell has 48 atoms, and its images lie 11.1 Å apart. There, at one mean-value k-point, away from Γ, VASP relaxed 79 defect structures with PBEsol, and then, with r²SCAN+rVV10, each defect's best at each charge that it held. A relaxation stops, often at its first step in the second functional, once it is predicted to gain under 4 meV more in the first or 8 meV in the second, and that gain is counted. One that runs out of steps may have up to 50 meV left. The size correction (after Kumagai and Oba) uses a static permittivity of 11.0 to 11.1 by axis.", "A limit is the Fermi level at which the first of these native defects costs nothing, and says nothing of whether a dopant dissolves or is shallow.", "The remaining notes are on the crystal's structure and ground state.", "The gap in r²SCAN+rVV10 is typically 20 to 30% too narrow, by our tests.", "With spin–orbit coupling a gap in r²SCAN+rVV10 is usually too narrow, so it needn't be nearer the real one than the gap without."], "caution": "Some of these results are doubtful; see the notes after them.", "structure": {"cell": {"a": 5.914, "c": 11.784}, "sites": [["Al", "8d", 0.2763, 0.25, 0.125], ["Sb", "4a", 0, 0, 0], ["As", "4b", 0, 0, 0.5]], "relaxed_in": "r²SCAN+rVV10", "starting_structure": "a calculated one from the Alexandria database"}, "values": {"host_band_gap_eV": 1.83, "p_type_limit_above_valence_band_eV": -0.42, "n_type_limit_below_conduction_band_eV": -0.31, "growth_for_these_limits": "the best for each doping"}, "ground_state": {"method": "r²SCAN+rVV10", "program": "our DFT code", "energy_above_hull_meV_per_atom": 18, "magnetic_order": "none"}, "notes_on_the_results": {"notes": ["Aligned by the mean electrostatic potential, HSE06's valence-band top lies 0.22 eV below r²SCAN+rVV10's, and its conduction-band bottom 0.11 eV above r²SCAN+rVV10's, whose gap is 1.50 eV with the supercell's settings. These values leave out spin–orbit coupling, which narrows the ground state's gap by 0.14 eV. The chemical potentials are bounded by the crystal's competing phases, calculated in our DFT code with r²SCAN+rVV10 at 0 K. Any lower form of its own formula is ignored. These energies put the crystal 18 meV per atom above its competing phases of other formulas, which is within the functional's error, so it is taken as level with them, which narrows the chemical potentials' range or fixes them.", "p-type limit: −0.42 eV, counted from the valence-band top into the gap, and so inside the band. Only with the Fermi level there would interstitial Al (3+) and Sb on Al (2+) cost nothing. This is with chemical potentials, counted from the elements at 0 K, of −0.23 eV for Al, −0.24 eV for Sb and −0.98 eV for As, in equilibrium with solid AlAs from the Materials Project and solid AlSb from the Materials Project.", "In that growth, with the Fermi level at the valence-band top, the formation energies, in the order in which the donors would pin it, are 1.27 eV for interstitial Al (3+), 0.85 eV for Sb on Al (2+), 1.61 eV for interstitial Al (2+, spin 1/2), 2.57 eV for the Sb vacancy (3+), 1.75 eV for As on Al (2+), 2.87 eV for interstitial Sb (3+), 3.22 eV for interstitial As (3+), 2.68 eV for the Sb vacancy (2+, spin 1/2), 1.39 eV for Sb on Al (+, spin 1/2), 3.01 eV for interstitial As (2+, spin 1/2), 3.14 eV for interstitial Sb (2+, spin 1/2), 2.04 eV for As on Al (+, spin 1/2), 2.38 eV for the As vacancy (+), 2.76 eV for the Sb vacancy (+), 3.13 eV for interstitial As (+) and 3.39 eV for interstitial Sb (+). Where a defect costs more at a greater charge, by these energies it never takes that charge with the Fermi level in the gap. Interstitial Al (3+) has 2 As at 2.52 Å, 2 Sb at 2.66 Å and 4 Al at 2.94 to 3.06 Å.", "n-type limit: −0.31 eV, counted from the conduction-band bottom into the gap, and so inside the band. Only with the Fermi level there would the Al vacancy (3−) cost nothing. This is with chemical potentials, counted from the elements at 0 K, of 0.00 eV for Al, −0.48 eV for Sb and −1.22 eV for As, in equilibrium with elemental Al, solid AlAs from the Materials Project and solid AlSb from the Materials Project.", "In that growth, with the Fermi level at the conduction-band bottom, the formation energies, in the order in which the acceptors would pin it, are 0.93 eV for the Al vacancy (3−), 0.90 eV for Al on Sb (2−), 1.19 eV for Al on As (2−), 1.35 eV for the Al vacancy (2−, spin 1/2), 2.88 eV for the As vacancy (4−, spin 1/2), 2.22 eV for the As vacancy (3−), 3.12 eV for the Sb vacancy (4−, spin 1/2), 2.52 eV for the Sb vacancy (3−), 1.98 eV for the As vacancy (2−, spin 1/2), 2.44 eV for the Sb vacancy (2−, spin 1/2), 1.47 eV for Al on Sb (−, spin 1/2), 4.47 eV for interstitial As (3−), 1.55 eV for Al on As (−, spin 1/2), 5.34 eV for interstitial Sb (3−), 1.81 eV for the As vacancy (−), 4.27 eV for interstitial Sb (2−, spin 1/2), 2.55 eV for the Sb vacancy (−), 3.04 eV for interstitial As (−) and 3.69 eV for interstitial Sb (−). Where a defect costs more at a greater charge, by these energies it never takes that charge with the Fermi level in the gap. Around the Al vacancy (3−), its 2 nearest As (at first 2.47 Å away) move about 0.15 Å inwards, and its 2 nearest Sb (at first 2.65 Å away) move about 0.3 Å inwards.", "The As vacancy (3+) and the As vacancy (2+) are left out, since each doesn't hold that charge here, and takes electrons from the valence band or from distant atoms. Interstitial As (2−) is left out, since it doesn't hold that charge here, and gives electrons to the conduction band or to distant atoms. Whether a defect holds a charge was tested only in PBEsol or r²SCAN, so a state that is left out might be held with the Fermi level between r²SCAN's band edge and HSE06's. Both limits lie beyond r²SCAN's own band edges, so such a state could pin the Fermi level sooner. A hole or an electron in a wide orbital that is made of a band's own states is taken to move with that band's edge from r²SCAN to HSE06. The formation energies above include that change, which is 0.11 eV for interstitial Sb (2−, spin 1/2)."]}, "run_times": {"this_property": ["Our DFT code, r²SCAN single point, 2 runs (8 atoms): 6 s (75 k-points) and 6 s (200 k-points) on 4 vCPUs.", "Our DFT code, r²SCAN single point with band energies, 3 runs (8 atoms): from 7 s (75 k-points, bands at 49 k-points) to 8 s (5×5×5 k-mesh, bands at 4 k-points) on 4 vCPUs, summing to 22 s.", "Our DFT code, HSE06 single point with band energies (8 atoms, 75 k-points, bands at 2 k-points): 37 s on 16 vCPUs (AMD EPYC).", "Our DFT code, r²SCAN DFPT Γ-point phonons, permittivity and Born charges with their ground state (8 atoms, 75 k-points, 7×7×7 k-mesh for the density and further k-points of its own for the field's response): 34 s on 16 vCPUs (AMD EPYC).", "pydefect, finite-size charge corrections, 114 runs: 2 to 4 s each on 4 vCPUs, summing to 5.1 min.", "Its runs, timed or not, include those on the perfect crystal, and any on an element, but not those behind its hull of competing phases."]}}